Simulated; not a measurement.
{"formula": "Y3NiSe2", "space_group": "Immm", "property": "band gap", "method": {"name": "HSE06, without phonons or spin–orbit coupling", "program": "dft", "known_error": "In our tests HSE06 left no gap in two magnets that are measured to have one of about 1 eV or more."}, "notes": ["The calculation keeps the crystal's symmetry, so it could miss a gap that needs orbitals or charges to order, or atoms to pair."], "caution": "The crystal's structure or ground state is in some doubt; see the notes after the results.", "values": {"band_gap_eV": 0.0, "sizes_of_the_largest_moments_within_atomic_spheres_μB": {"Ni": 0.24, "Y": 0.22}}, "structure": {"cell": {"a": 3.926, "b": 5.766, "c": 12.577}, "sites": [["Y", "2a", 0, 0, 0], ["Y", "4i", 0, 0, 0.3526], ["Ni", "2d", 0.5, 0, 0.5], ["Se", "4j", 0.5, 0, 0.1733]], "relaxed_in": "r²SCAN", "starting_structure": "a calculated one from the Alexandria database"}, "ground_state": {"method": "r²SCAN", "program": "dft", "energy_above_hull_meV_per_atom": 78, "band_gap_eV": 0.0, "magnetic_order": "antiferromagnetic"}, "notes_on_the_results": {"notes": ["The remaining notes are on the crystal's structure and ground state.", "Only some starts reach its moments, and DFT often gives such a metal moments that the real one lacks, so this one's may not be real."]}, "run_times": {"this_property": ["HSE06 single point with band energies (12 atoms, 50 k-points, bands at 12 k-points, spin-polarised): 61 s on 16 vCPUs (Intel Xeon).", "PBEsol+U single point (12 atoms, 15 k-points, spin-polarised): 7 s on 4 vCPUs (AMD EPYC).", "HSE06 single point (12 atoms, 50 k-points, spin-polarised): 62 s on 16 vCPUs (AMD EPYC).", "Together these used 33 vCPU-minutes."]}}